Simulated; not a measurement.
{"formula": "Zr2TiRu5B2", "space_group": "P4/mbm", "property": "electric field gradients and quadrupole couplings", "method": {"name": "r²SCAN", "program": "dft", "known_error": "In our tests on 74 crystals, 83 quadrupole couplings of various elements lay typically 10% from the measured ones, and within 25% four times in five, though small ones can be far off."}, "notes": ["The gradients are for atoms at rest. Vzz is the tensor's principal value of largest size. A coupling is the size of eQVzz/h, for the isotope's tabulated quadrupole moment Q (Stone, IAEA, INDC(NDS)-0833, 2021). A site's number counts its element's sites in the structure's order."], "caution": "Some of these results are doubtful; see the notes after them.", "values": {"sites": {"Zr": {"Vzz_1e21_V_per_m2": 6.25, "asymmetry": 0.43, "isotope": "91Zr", "quadrupole_coupling_size_MHz": 26.6, "highest_NQR_line_MHz": 7.72}, "Ti": {"Vzz_1e21_V_per_m2": -0.75, "asymmetry": 0.0, "isotope": "49Ti", "quadrupole_coupling_size_MHz": 4.47, "highest_NQR_line_MHz": 0.958}, "Ru1": {"Vzz_1e21_V_per_m2": -9.48, "asymmetry": 0.11, "isotope": "101Ru", "quadrupole_coupling_size_MHz": 105, "highest_NQR_line_MHz": 31.6}, "Ru2": {"Vzz_1e21_V_per_m2": -1.51, "asymmetry": 0.47, "isotope": "101Ru", "quadrupole_coupling_size_MHz": 16.8, "highest_NQR_line_MHz": 4.84}, "B": {"Vzz_1e21_V_per_m2": 0.06, "asymmetry": 0.7, "Vzz_axis": "at right angles to c", "isotope": "11B", "quadrupole_coupling_size_MHz": 0.058, "highest_NQR_line_MHz": 0.031}}}, "structure": {"cell": {"a": 9.363, "c": 3.083}, "sites": [["Zr", "4g", 0.1752, 0.6752, 0], ["Ti", "2a", 0, 0, 0], ["Ru", "2c", 0, 0.5, 0.5], ["Ru", "8j", 0.0714, 0.2157, 0.5], ["B", "4g", 0.3765, 0.8765, 0]], "relaxed_in": "r²SCAN", "starting_structure": "a calculated one from the Alexandria database"}, "ground_state": {"method": "r²SCAN", "program": "dft", "energy_above_hull_meV_per_atom": 0, "magnetic_order": "none"}, "notes_on_the_results": {"notes": ["By Löwdin's projections, B's p orbital along the axis of Vzz holds 0.88 electrons, and the two across it 0.86 each on average. These counts move charge from anions to cations, so they compare only between sites with like neighbours, and to about 0.03 electron. In our tests an imbalance of under 0.2 electron followed the gradient poorly.", "At Zr, Ti, Ru1 and Ru2, a coarser mesh of k-points may change the gradient by up to a quarter, or by 0.04 × 10²¹ V/m² where it is small."]}, "run_times": {"this_property": ["r²SCAN single point with electric field gradients, 2 runs (20 atoms): 14 s (324 k-points) and 20 s (700 k-points) on 16 vCPUs (AMD EPYC).", "r²SCAN single point (20 atoms, 324 k-points): 18 s on 16 vCPUs (AMD EPYC).", "Together these used 14 vCPU-minutes."]}}